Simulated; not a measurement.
{"formula": "PbGa2I6", "space_group": "R3", "property": "relaxed structure and formation energy", "method": {"name": "r²SCAN+rVV10", "program": "dft", "known_error": "On layered crystals in our tests, it missed measured formation enthalpies by 0.08 eV per atom and volumes by 1.9% on average. Its competing phases and elements may have used any of our builds. Put on one zero, their energies agreed within 0.13 meV per atom in nine of ten, but about one magnetic run in fifty ended in another state."}, "notes": ["The values with spin–orbit coupling rest on a further run, with no atom moved. All the others leave it out. In our tests on four compounds of Pb, formation energies lay 0.12 eV per atom below measured enthalpies on average without the coupling, and 0.03 below with it.", "The hull is built from a list of measured and predicted phases of these elements, in the same method. Most of those were relaxed by a learned potential and then loosely by DFT, which in a few left the potential's cell as it was.", "Without spin–orbit coupling, which lowers free atoms of Tl, Pb, Bi and Po, the cohesive energy is too high.", "A label such as Ga1 counts that element's sites, in the structure's order.", "The formation energy is relative to fcc Pb, α-Ga and solid I₂.", "Our list of phases has no other structure of this formula, so none was compared.", "Without spin–orbit coupling, the gap in r²SCAN+rVV10 of a halide of Tl or Pb is typically about 10% too narrow.", "With spin–orbit coupling a gap in r²SCAN+rVV10 is usually too narrow, so it needn't be nearer the real one than the gap without."], "structure": {"cell": {"a": 7.385, "c": 23.118}, "sites": [["Pb", "3a", 0, 0, 0], ["Ga", "3a", 0, 0, 0.2811], ["Ga", "3a", 0, 0, 0.3844], ["I", "9b", 0.0009, 0.338, 0.0911], ["I", "9b", 0.0017, 0.6656, 0.9082]], "relaxed_in": "r²SCAN+rVV10", "before_relaxation": {"source": "a calculated one from the Alexandria database", "space_group": "R3", "cell": {"a": 7.714, "c": 25.335}, "sites": [["Pb", "3a", 0, 0, 0], ["Ga", "3a", 0, 0, 0.285], ["Ga", "3a", 0, 0, 0.3809], ["I", "9b", 0.0275, 0.3357, 0.0857], ["I", "9b", 0.0286, 0.6942, 0.9138]]}}, "values": {"formation_energy_eV_per_atom": -0.604, "energy_above_hull_meV_per_atom": 0, "cohesive_energy_eV_per_atom": 2.59, "band_gap_eV": 2.43, "gap_is_direct": false, "least_direct_gap_eV": 2.47, "density_g_per_cm3": 5.06, "volume_Å3_per_atom": 40.44, "magnetic_order": "none", "formation_energy_with_spin_orbit_eV_per_atom": -0.568, "band_gap_with_spin_orbit_eV": 1.97, "least_direct_gap_with_spin_orbit_eV": 2.08, "dimensions_of_bonding": 2, "is_polar": true, "nearest_neighbours_Å": {"Ga–Ga": 2.39, "Ga–I": 2.61, "Pb–I": 3.26}, "neighbours": {"Pb": "6 I at 3.26 Å [PbI₆ octahedron, angles 82 to 98°]", "Ga1": "1 Ga at 2.39 Å and 3 I at 2.61 Å [GaI₃, with angles of 108°]", "Ga2": "1 Ga at 2.39 Å and 3 I at 2.61 Å [GaI₃, with angles of 108°]", "I1": "1 Ga at 2.61 Å and 1 Pb at 3.26 Å (Ga–I–Pb 97°)", "I2": "1 Ga at 2.61 Å and 1 Pb at 3.26 Å (Ga–I–Pb 97°)"}, "lowest_mixture_of_other_formulas": [{"formula": "GaI2", "space_group": "C2/m", "share_of_atoms": 0.667, "formation_energy_eV_per_atom": -0.499, "structure_is_by_analogy": true}, {"formula": "PbI2", "space_group": "P6_3mc", "share_of_atoms": 0.333, "formation_energy_eV_per_atom": -0.732, "structure_is_from": "the Materials Project"}], "energy_above_that_mixture_meV_per_atom": -28}, "notes_on_the_results": {"notes": ["DFT reaches this structure both by itself and after a learned potential has taken the relaxation's first steps. No distortion of lower symmetry was looked for, except any that an order of spins or orbitals brings, so the crystal may be unstable against one.", "Through its 6 I, Pb shares corners with 6 Ga. Through its 3 I, each Ga shares corners with 3 Pb.", "The strongest bonds, judged by their lengths, form layers, and the shortest contact between those is I–I at 4.25 Å.", "The GaI₂ in the mixture lies 15 meV per atom below a measured form, which is in space group R3c (COD 1537330).", "The relaxed crystal is itself among the listed phases, one from Alexandria.", "No moments survive from a start with parallel spins.", "The band gap is indirect, from the zone-boundary point k = (0, 0, 1.5) to a point near k = (0.35, 0.35, 0.05). The least direct gap lies at the zone-boundary point k = (0, 0, 1.5). Here k is in the reciprocal axes of the conventional cell."]}, "run_times": {"relaxation_and_ground_state": ["The learned potential PET-MAD, first guess at the structure, which DFT may not use (9 atoms): 15 s on 4 vCPUs (AMD EPYC).", "r²SCAN+rVV10 single point, 3 runs (9 atoms, 25 k-points): from 11 s to 19 s (both of those: spin-polarised) on 4 vCPUs, summing to 41 s.", "r²SCAN+rVV10 relaxation, 4 runs (9 atoms): from 8 s (25 k-points, 2 steps) to 22 s (25 k-points, 7 steps) on 4 vCPUs, summing to 59 s.", "r²SCAN+rVV10 single point with band energies, 2 runs (9 atoms, 25 k-points): 12 s (bands at 30 k-points) and 41 s (bands at 51 k-points) on 4 vCPUs.", "r²SCAN+rVV10 single point with band energies (9 atoms, 25 k-points, bands at 40 k-points): 9 s on 16 vCPUs (AMD EPYC).", "r²SCAN+rVV10+SOC single point with band energies (9 atoms, 25 k-points, bands at 9 k-points): 45 s on 4 vCPUs (Intel Xeon 6975P-C).", "r²SCAN+rVV10+SOC single point with band energies (9 atoms, 25 k-points, with a search for the band edges over many further k-points): 11 s on 16 vCPUs (AMD EPYC).", "Together these used 20 vCPU-minutes."]}}